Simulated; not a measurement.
{"formula": "Y2MnScS6", "space_group": "P2_1/c", "property": "magnetic ordering temperature, exchange couplings and magnons", "method": {"name": "r²SCAN fit to collinear orders' energies, with a classical Monte Carlo", "program": "The DFT code and UppASD 6.0.2", "known_error": "On insulators in our tests, it came within a quarter of the measured ordering temperature for 8 of 17, and was mostly too high."}, "notes": ["The couplings are from the energies of collinear orders, with the relaxed crystal held. 15 runs were made, in cells of up to 40 atoms. The k-meshes have 24 to 48 points.", "The Curie–Weiss temperature is much rougher than an ordering temperature, and can have the wrong sign where couplings compete.", "With the same couplings, quantum spins S would have mean-field and Curie–Weiss temperatures (S + 1)/S times as large as these classical ones.", "For Cr, Mn, Fe and Ni, r²SCAN's couplings are about 1.2 to 2.2 times too strong (judging by Alaei et al., arXiv:2504.15764). Classical spins order too low, which partly hides that in the temperature.", "The remaining notes are on the crystal's structure and ground state.", "r²SCAN can choose the wrong magnetic order, or give one to a crystal that really has none."], "caution": "Some of these results are doubtful; see the notes after them.", "values": {"neel_temperature_K": null}, "structure": {"cell": {"a": 6.301, "b": 7.052, "c": 11.114, "beta": 124.51}, "sites": [["Y", "4e", 0.2082, 0.1074, 0.749], ["Mn", "2a", 0, 0, 0], ["Sc", "2d", 0.5, 0, 0.5], ["S", "4e", 0.1062, 0.179, 0.4318], ["S", "4e", 0.2554, 0.6745, 0.4398], ["S", "4e", 0.3774, 0.0398, 0.2391]], "relaxed_in": "r²SCAN", "starting_structure": "a calculated one from the Alexandria database"}, "ground_state": {"method": "r²SCAN", "program": "dft", "energy_above_hull_meV_per_atom": 36, "magnetic_order": "antiferromagnetic"}, "notes_on_the_results": {"notes": ["The fit is too poor for any of the figures below to be given as a value. Such a misfit comes from couplings of more than two spins, from orbitals that are filled differently in different orders, or from longer couplings than could be fitted.", "They are fitted to E = −Σ J e·e over pairs of unit vectors, so a positive J favours parallel spins. There are 5 couplings, out to 9.2 Å, which take in those of longer bonds. Of the couplings, 4 are too small to tell from none, and taken as none. The fit misses the energies by 0.93 meV per spin, where those energies span 7.7 meV per spin. The spins are Mn 4.0 μB, by the orders' net moments.", "The chief couplings in meV, each with the first atom's number of such neighbours and how their spins lie: Mn–Mn −2.86 (2 at 7.05 Å, opposed).", "All of one atom's couplings add up to: Mn +5.72 meV. In such a sum each counts as positive where it favours this order. In the model, parallel spins lie 5.7 meV per spin above this order, with the structure held.", "In the model this order is stable against every small turn, so no spiral, canting or other order lies lower.", "In a classical Monte Carlo (UppASD) it orders at 0.56 K, against 22 K in mean field. Its couplings of over a twentieth of the strongest join the spins only into chains. The Monte Carlo's figure then rests on what little holds the order together, and on the shape of the sample that was simulated, so it isn't given as a value. Whether and where the real crystal orders would also depend on quantum fluctuations and on the anisotropy, which is left out. The Curie–Weiss temperature is −22 K for these classical spins.", "Magnons, by UppASD's linear spin-wave theory without anisotropy: their band is 2.9 meV wide, and long waves travel at 3.1 km/s in the fastest direction. The long waves' speed in the slowest direction couldn't be settled.", "The remaining notes are on the crystal's structure and ground state.", "In rougher runs, whose k-points may differ, another magnetic order lies only 0.5 meV per Mn above the one that is given, and has a gap in r²SCAN that is about 0.4 eV narrower.", "Without a U, the gap in r²SCAN of a compound with moments on an open d shell can be several times too narrow."]}, "run_times": {"this_property": ["r²SCAN single point, 15 runs (spin-polarised): from 11 s (20 atoms, 48 k-points) to 38 s (40 atoms, 24 k-points) on 16 vCPUs (AMD EPYC), summing to 6.3 min.", "UppASD, classical Heisenberg Monte Carlo temperature scan with the model's ground state and spin waves (4 spins and 4 couplings per cell, supercells of some thousands of spins): 21 s on 16 vCPUs (AMD EPYC).", "Together these used 1.8 vCPU-hours."]}}